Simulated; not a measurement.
{"formula": "USiSe", "space_group": "I4/mmm", "property": "band gap", "method": {"name": "HSE06, without phonons or spin–orbit coupling", "program": "dft", "known_error": "In our tests HSE06 left no gap in two magnets that are measured to have one of about 1 eV or more."}, "notes": ["The calculation keeps the crystal's symmetry, so it could miss a gap that needs orbitals or charges to order, or atoms to pair.", "The remaining notes are on the crystal's structure and ground state.", "A partly filled 5f shell has several states in r²SCAN, and a calculation can end in one that is up to 0.1 eV per atom above the lowest, with another gap and another ranking of the magnetic orders. In our tests, r²SCAN's volumes for metals with moments on uranium ran from 4% too small to 7% too large.", "DFT can miss strong correlation in the 5f bands of uranium, so the real states at the Fermi level may be quite different.", "r²SCAN can give a metal moments that are too large, or that the real one lacks, and can choose the wrong order."], "caution": "The crystal's structure or ground state is in some doubt; see the notes after the results.", "values": {"band_gap_eV": 0.0}, "structure": {"cell": {"a": 3.868, "c": 17.434}, "sites": [["U", "4e", 0, 0, 0.1293], ["Si", "4c", 0, 0.5, 0], ["Se", "4e", 0, 0, 0.312]], "relaxed_in": "r²SCAN", "starting_structure": "a calculated one from the Materials Project"}, "ground_state": {"method": "r²SCAN", "program": "dft", "energy_above_hull_meV_per_atom": 83, "band_gap_eV": 0.0, "band_gap_with_spin_orbit_eV": 0.0, "magnetic_order": "ferromagnetic", "kind_of_order_is_decided_in_this_method": false}, "notes_on_the_results": {"notes": ["Neither spin has a gap at the Fermi level in HSE06.", "The remaining notes are on the crystal's structure and ground state.", "The ground state's moments on uranium are the spins alone, without the orbital moments that spin–orbit coupling brings. The real moments on uranium, and their order, may be quite different, and in many such metals they vanish.", "The magnetic order is undecided, since the lowest states are too close to rank with confidence."]}, "run_times": {"this_property": ["HSE06 single point with band energies, 3 runs (6 atoms, 147 k-points, bands at 12 k-points, spin-polarised): 6.0 to 7.5 min each on 16 vCPUs (AMD EPYC), summing to 20 min.", "PBEsol+U single point, 3 runs (6 atoms, 25 k-points, spin-polarised): 7 to 9 s each on 4 vCPUs (AMD EPYC), summing to 24 s.", "PBEsol+U search for the lowest filling of the orbitals (6 atoms, 25 k-points, spin-polarised, light settings): 24 s on 4 vCPUs (AMD EPYC).", "HSE06 single point with band energies, with its SCF unconverged, 2 runs (6 atoms, 147 k-points, bands at 12 k-points, spin-polarised): 83 s to 1.8 min each on 16 vCPUs (AMD EPYC).", "Together these used 6.2 vCPU-hours."]}}